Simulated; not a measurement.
{"formula": "Ti3O3N2", "space_group": "Cm", "property": "point defect", "of": {"defect": "interstitial Ti"}, "method": {"name": "r²SCAN supercell at one k-point, searched from several starting structures in PBEsol, relaxed in VASP, given its energies by single points in our DFT code, corrected for its size, and set against HSE06's band edges", "program": "VASP 6.6.1 for the supercells' structures, with our DFT code for their energies, our DFT code for the band edges and the permittivity, and pydefect 0.10.1 for the correction", "known_error": "This sort of defect wasn't checked systematically, but donors' levels deeper than 0.1 eV were 0.4 eV from measured ones on average, and anion vacancies' 0.6 eV; formation energies were 0.5 eV off for Schottky and Frenkel pairs, nearly all in halides, and a like calculation of neutral oxygen vacancies was 0.8 eV off. All those tests but the oxygen vacancies' had VASP's energies for the supercells, and not our DFT code's. The cells weren't relaxed again in our DFT code, which would usually change the energies only slightly. A capture's relaxation and emission peak are more sensitive to that."}, "notes": ["Charges from +4 to 0 were calculated, in a supercell of 80 atoms whose images lie 9.8 Å apart. There, at one mean-value k-point, away from Γ, VASP relaxed 15 defect structures with PBEsol, and then, with r²SCAN, the best at each charge that the defect held. A relaxation stops, often at its first step in the second functional, once it is predicted to gain under 4 meV more in the first or 8 meV in the second, and that gain is counted. One that runs out of steps may have up to 50 meV left. The size correction (after Kumagai and Oba) uses a static permittivity of 26 to 57 by axis.", "Each charge's spin was chosen at a k-point that splits degenerate levels, and in PBEsol unless another came close there, so a higher one may be the true one. Only its likeliest places were calculated, so a lower one may have been missed. Only the nearest neighbours are listed, so longer bonds may be left out. In such a compound of Ti, HSE06's gap may be too wide as well as too narrow, and the levels' depths err with it. The edges' error also passes into the formation energies of charged states, and of those with a shallow or localised carrier.", "The remaining notes are on the crystal's structure and ground state.", "The gap in r²SCAN is typically 20 to 30% too narrow, by our tests."], "caution": "Some of these results are doubtful; see the notes after them.", "values": {"host_band_gap_eV": 2.98, "stable_charges": null, "transition_levels": [{"charges": "+4/+3", "above_valence_band_eV": 2.06, "below_conduction_band_eV": 0.91}, {"charges": "+3/+2", "above_valence_band_eV": 2.35, "below_conduction_band_eV": 0.63}, {"charges": "+2/+1", "above_valence_band_eV": null, "below_conduction_band_eV": null}], "formation_energy_with_fermi_level_at_valence_band_top_eV": {"+4": -6.88, "+3": -4.82, "+2": -2.47, "+1": null}, "formation_energy_with_fermi_level_in_mid_gap_eV": -0.93, "growth_for_these_energies": {"chemical_potentials_from_elements_at_0_K_eV": {"Ti": -3.98}, "in_equilibrium_with": ["the phases into which the crystal would decompose, in its place", "solid Ti₈N₉ from our own calculations"]}, "unpaired_electrons": {"+4": 0, "+3": 1, "+2": null}, "capture_of_a_carrier": {"charge_before": 3, "captures": "hole", "zero_phonon_line_eV": 2.06, "relaxation_energy_eV": 0.5, "mean_phonon_energy_meV": 73, "huang_rhys_factor": null, "classical_barrier_to_nonradiative_capture_eV": null, "emission_peak_if_radiative_eV": 1.56, "emission_width_at_300_K_eV": 0.48}}, "structure": {"cell": {"a": 9.812, "b": 3.777, "c": 9.899, "beta": 90.57}, "sites": [["Ti", "2a", 0, 0, 0], ["Ti", "2a", 0.0079, 0, 0.3932], ["Ti", "2a", 0.0652, 0, 0.6951], ["Ti", "2a", 0.675, 0, 0.1936], ["Ti", "2a", 0.7204, 0, 0.4966], ["Ti", "2a", 0.73, 0, 0.8882], ["O", "2a", 0.1121, 0, 0.1842], ["O", "2a", 0.5503, 0, 0.0184], ["O", "2a", 0.6155, 0, 0.6898], ["O", "2a", 0.8186, 0, 0.3256], ["O", "2a", 0.909, 0, 0.8215], ["O", "2a", 0.9099, 0, 0.559], ["N", "2a", 0.1694, 0, 0.8663], ["N", "2a", 0.1708, 0, 0.5209], ["N", "2a", 0.5591, 0, 0.3649], ["N", "2a", 0.8192, 0, 0.0599]], "relaxed_in": "r²SCAN", "starting_structure": "a calculated one from the Alexandria database"}, "ground_state": {"method": "r²SCAN", "program": "our DFT code", "energy_above_hull_meV_per_atom": 36, "magnetic_order": "none"}, "notes_on_the_results": {"notes": ["Aligned by the mean electrostatic potential, HSE06's valence-band top lies 0.41 eV below r²SCAN's, and its conduction-band bottom 0.51 eV above r²SCAN's, whose gap is 2.06 eV with the supercell's settings. Unless it is said below, a deep level stays put while those edges move, so its depth changes by that edge's shift.", "The formation energies and levels are from single points in our DFT code with r²SCAN, at the same k-point, on the structures that VASP relaxed: the perfect cell's and the defect's at charges of +4, +3, +2, +1 and 0. The elements' energies are our DFT code's too, as the chemical potentials are. The structures, the spins, the orbitals that decide which states count and the relaxation that follows a capture are VASP's. So are r²SCAN's own gap and band edges above.", "The level (+2/+1) isn't given: a further electron may well be held like the one before it, but this method can't show how deeply. It isn't clear whether one of its orbitals shifts with a band edge from r²SCAN to HSE06, which leaves its acceptor level unsettled.", "At a charge of +4, it has 3 O at 2.05 to 2.16 Å and 3 N at 2.05 Å. At a charge of +3, with one unpaired electron and 51% of the atoms' spin on one Ti, it has 3 N at 2.09 to 2.16 Å and 3 O at 2.11 to 2.19 Å. At a charge of +2, with two unpaired electrons and 46% of the atoms' spin on one Ti, it has 3 N at 2.11 to 2.27 Å and 3 O at 2.15 to 2.18 Å. At a charge of 0, it has 2 N at 2.10 to 2.22 Å and 4 O at 2.11 to 2.22 Å.", "By these energies the crystal can't form from N₂ and O₂ at 1000 K and 1 bar (−1.03 eV for N and −1.10 eV for O), so, of the growths that its competing phases allow, the one that needs the least of those gases is taken, whether or not it is the best. These energies put the crystal 36 meV per atom above its competing phases of other formulas, so it is taken as level with them, which narrows the chemical potentials' range or fixes them. From its element at 0 K, whatever else that would form, it costs 3.98 eV less.", "At a charge of +3 the defect can capture a hole from the valence-band top, which frees 2.06 eV. The atoms then move, by 1.0 amu^½ Å in mass-weighted distance, and give 0.50 eV to phonons, so the emission peaks at 1.56 eV. Of that relaxation, 0.27 eV is the correction for the cell's size, mostly for the ions' polarisation beyond it. The motion and its forces are only those within the cell. By the forces that set off that motion, the phonons' mean energy is 73 meV. That makes the band 0.45 eV wide at half its height in the cold, and 0.48 eV at 300 K. The classical barrier to capture and the Huang–Rhys factor are too sensitive to the small forces that were left on the initial structure to be given. Any error in HSE06's gap passes into these energies. Stiff modes rule the phonons' mean energy, so a Huang–Rhys factor made from it would be a lower bound. This isn't the light of a transition within Ti's own d or f shells, which wasn't calculated. In our tests in GaN, this method's emission peaks were 0.15 to 0.9 eV too low.", "Where Ti has a partly filled d or f shell, its levels are less sure, since r²SCAN misplaces such a shell. The spin isn't settled, since with no unpaired electrons the charge of +2 lies only about 0.06 eV higher than with two. No run was made at a negative charge, since the search stops where PBEsol shows no level of the defect's own for more electrons, so such a state isn't ruled out.", "These further numbers aren't settled. By r²SCAN's own states, at +4, +3, +2, +1 and 0, (+2/0) lies 0.16 eV below the conduction-band bottom, and (+2/+1) lies 0.16 eV inside the conduction band. A carrier in a wide orbital is counted from its band edge there, and moves with it from r²SCAN to HSE06. The energy of so spread an electron depends on the cell. At its one k-point, the perfect crystal's lowest empty level lies 0.19 eV above the conduction-band bottom.", "Whether a charge more negative than +1 is stable isn't known, since that turns on an energy that this method can't give.", "These numbers aren't settled, and are only for information. The charges that came out stable are +4, +3, +2 and 0. With the Fermi level at the valence-band top, the formation energy came out at 0.45 eV or less at a charge of +1 and 3.15 eV at 0. A bound isn't a run's energy, but that of the next charge with a weakly bound carrier added. Counted from the valence-band top, the runs put the level (+2/0) at 2.81 eV.", "With the Fermi level less than 1.72 eV above the valence-band top its energy is below zero, so it would form until it had pushed the Fermi level back.", "The remaining notes are on the crystal's structure and ground state.", "Another structure of this formula, one from the Materials Project in space group Cm too but with its atoms arranged differently, lies 26 meV per atom below the crystal."]}, "run_times": {"this_property": ["Our DFT code, r²SCAN single point (16 atoms, 48 k-points): 12 s on 4 vCPUs (AMD EPYC).", "Our DFT code, HSE06 single point with band energies (16 atoms, 60 k-points, bands at 4 k-points): 2.1 min on 16 vCPUs (AMD EPYC).", "Our DFT code, r²SCAN single point with band energies (16 atoms, 108 k-points, bands at 4 k-points): 21 s on 4 vCPUs (AMD EPYC).", "Our DFT code, r²SCAN DFPT Γ-point phonons, permittivity and Born charges with their ground state (16 atoms, 80 k-points, further k-points of its own for the field's response): 61 s on 16 vCPUs (AMD EPYC).", "pydefect, finite-size charge corrections, 20 runs: 2 to 3 s each on 4 vCPUs, summing to 48 s.", "Our DFT code, r²SCAN single point, 6 runs (1 k-point): from 28 s (80 atoms) to 3.4 min (81 atoms, spin-polarised, charged cell) on 4 vCPUs (Intel Xeon), summing to 10 min.", "Its runs, timed or not, include those on the perfect crystal, and any on an element, but not those behind its hull of competing phases."]}}